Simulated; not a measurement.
{"property": "XPS core-level shifts at a defect", "host": "β-Ga₂O₃", "formula": "Ga2O3", "space_group": "C2/m", "defect": "Pd on a site of Ga", "symbol": "Pd_Ga(+1)", "charge": 1, "series": ["Core-level shifts of the host's atoms around a guest on a site of Ga in β-Ga₂O₃"], "method": "Every value is calculated by DFT, and not measured, in the plane-wave PAW program VASP 6.6.1. The cell has 170 sites, on a lattice from r²SCAN in our DFT code, with one mean-value k-point, a cutoff of 410 eV, a finer grid for the density than usual and the PAW files Ga_d_GW, O and Pd. The start is the lowest state of this charge in an earlier search of many sites, shapes and spins, in r²SCAN and HSE06. Its relaxation is in the meta-GGA r²SCAN, as a closed shell. That state's bonds, charges and core levels are used to choose at most three atoms, within 5.5 Å of the defect. On that structure, r²SCAN, the screened hybrid HSE06 and the GGA PBEsol give each one's binding energy as the difference of two total energies (ΔSCF), without and with a whole core hole. Its electron leaves the cell, the valence electrons relax, and the atoms and the other core electrons are held. The hole has no spin, and there is no spin–orbit coupling. Such an energy holds a constant of the PAW file, so only its shift is given, from a reference in the same supercell. Our own code aligns each cell with the perfect one by its far atoms' core levels, and takes out the potential of a charged defect's images, as Kumagai and Oba's point charges (Phys. Rev. B 89, 195205) in the crystal's calculated static permittivity. Bader charges are from critic2, with the smooth valence density summed in the whole density's basins, so they can differ from all-electron ones. The warm-ups start from neutral atoms' density, which in a charged cell draws a harmless warning from VASP's mixer (BRMIX).", "definitions": "A positive shift is to a higher binding energy. It's that between two peaks of one sample, with one Fermi level, in the limit of few defects. A defect that moves the Fermi level also moves all the peaks together, which isn't counted. A charged defect's own potential is counted, with no screening by free carriers or by a nearby defect of the other sign. The initial-state part is from the Kohn–Sham core level in the ground state, and the screening part is the rest, which is negative where the electrons screen the hole better than at the reference. The final state is the one that an SCF with a closed shell reached, and there are no satellites, widths or intensities. Few atoms lie beside a dilute defect, so a shift doesn't show that its peak could be seen. A small v is a vacancy.", "lab_check": "This method missed its lab check, whose mark was a mean miss of 25%. On 36 shifts of a host's atom with one or two known bonds changed, r²SCAN's mean miss was 0.63 eV, or 56% of the measured shifts' mean size (59% in HSE06 and 52% in PBEsol). Of the 34 that were measured at 0.3 eV or more, it gave 33 the right sign and 1 almost no shift, but it gave the smaller shift of Si–H in silicon the wrong sign. All are lines of O, C, Si, Ge or As, so no metal's line was checked, and none was measured at a lone defect in a bulk crystal. They are of the same bond at a surface, at an interface or in a film, where its strain, screening and charge differ. Our shift was too large in 13 of the 14 where our defect was charged (mostly O–H), and too small in 15 of the 22 where it was neutral. On 6 shifts between two forms of a guest, mostly in heavily doped or implanted samples, r²SCAN's mean miss was 2.55 eV (89%), with every sign right. Most of that miss is from two shifts in SiO₂ between forms of opposite charge, which it made about 2.5 times too large.", "known_error": "In our tests in r²SCAN, a cell about twice as large moved 35 shifts at 16 charged defects by a mean 0.02 eV (1.5% of their mean size) and at most 0.08, and 12 shifts at 6 neutral ones by a mean 0.04 eV (6%) and at most 0.15, at a deep defect in silicon. A cutoff of 600 eV with harder PAW files for the light elements moved 20 shifts by a mean 0.01 eV (0.7%). Like atoms' core levels in the perfect cells differ by up to 0.04 eV, and mostly by under 0.01, so a shift of under 0.1 eV means little. Searching 47 defects again, with three times the random moves, found a state that was over 0.1 eV lower at 5 of their 154 stable charges (3%), all in oxides.", "notes": ["Pd's own line isn't given, as this defect is the reference for Pd's other forms in this crystal."], "lines": [{"line": "O 1s", "atom": "O5", "which": "the O whose bonds the defect changes most, or one of several such, which is on or near a site of its own, 2.0 Å from the nearest part of the defect", "neighbours_in_r²SCAN": "2 Ga at 1.86 to 1.97 Å and 1 Pd at 1.99 Å", "Bader_charge_in_r²SCAN_e": -1.1, "against": "the line of O on the same kind of site in the perfect crystal", "shift_eV": {"r²SCAN": 0.59, "HSE06": 0.66, "PBEsol": 0.59}, "shift_from_the_mean_line_of_all_its_sites_eV": {"r²SCAN": 0.37, "HSE06": 0.43, "PBEsol": 0.37}, "agreement_between_methods": "The three methods agree on the sign. They span 0.07 eV, or 11% of their mean size.", "parts_in_r²SCAN_eV": {"initial_state": 1.13, "screening": -0.54}, "alignment_and_images_included_in_r²SCAN_eV": 0.33, "reference_sites_in_r²SCAN": [{"share": 0.33, "neighbours": "4 Ga at 1.87 to 2.08 Å", "Bader_charge_e": -1.31, "shift_from_the_mean_eV": 0.1}, {"share": 0.33, "neighbours": "3 Ga at 1.84 to 1.94 Å", "Bader_charge_e": -1.3, "shift_from_the_mean_eV": 0.12}, {"is_this_atom's": true, "share": 0.33, "neighbours": "3 Ga at 1.84 to 1.94 Å", "Bader_charge_e": -1.3, "shift_from_the_mean_eV": -0.22}]}, {"line": "Ga 2p", "atom": "Ga11", "which": "of the Ga at and around the defect, the one with the largest initial-state shift, which is on or near a site of its own, 3.1 Å from the nearest part of the defect", "neighbours_in_r²SCAN": "6 O at 1.91 to 2.12 Å", "Bader_charge_in_r²SCAN_e": 1.99, "against": "the line of Ga on the same kind of site in the perfect crystal", "shift_eV": {"r²SCAN": 0.4, "HSE06": 0.42, "PBEsol": 0.38}, "shift_from_the_mean_line_of_all_its_sites_eV": {"r²SCAN": 0.36, "HSE06": 0.38, "PBEsol": 0.31}, "agreement_between_methods": "The three methods agree on the sign. They span 0.04 eV, or 10% of their mean size.", "parts_in_r²SCAN_eV": {"initial_state": 0.45, "screening": -0.05}, "alignment_and_images_included_in_r²SCAN_eV": 0.32, "reference_sites_in_r²SCAN": [{"share": 0.5, "neighbours": "4 O at 1.84 to 1.87 Å", "Bader_charge_e": 1.91, "shift_from_the_mean_eV": 0.04}, {"is_this_atom's": true, "share": 0.5, "neighbours": "6 O at 1.94 to 2.08 Å", "Bader_charge_e": 2.0, "shift_from_the_mean_eV": -0.04}]}], "structure_in_r²SCAN": {"shape": "One Pd lies on a 6-fold site of Ga, with 6 O at 1.98 to 2.03 Å. The site of Ga that holds Pd is of kind 2 of 2, which has 6 O at 1.94 to 2.07 Å in the perfect crystal.", "largest_force_eV_per_Å": 0.03, "nearest_and_most_shifted_atoms": {"columns": "atom, x, y and z (Å from the defect's middle), Bader charge (e), and initial-state shift (eV; Ga 2p and O 1s) from its own site in the perfect crystal, or for one of the defect's own atoms from its reference", "rows": ["Pd1 0.000 0.000 0.000 +1.47 –", "O2 1.931 0.001 0.452 -1.14 +0.88", "O3 -1.899 0.000 -0.595 -1.13 +1.17", "O4 -0.352 -1.531 1.228 -1.10 +1.13", "O5 -0.355 1.532 1.227 -1.10 +1.13", "O6 0.167 -1.525 -1.327 -1.15 +1.14", "O7 0.165 1.525 -1.327 -1.15 +1.14", "Ga8 0.006 -3.090 0.072 +2.00 +0.41", "Ga9 0.001 3.090 0.072 +2.00 +0.41", "Ga10 -1.757 -1.544 -2.040 +1.99 +0.45", "Ga11 -1.757 1.548 -2.041 +1.99 +0.45", "Ga12 -3.254 0.002 0.738 +1.91 +0.40", "Ga13 2.920 1.548 0.709 +1.91 +0.36", "Ga14 2.922 -1.546 0.709 +1.91 +0.36", "Ga15 0.123 1.512 3.030 +1.91 +0.43", "O16 2.494 -0.001 -2.298 -1.29 +0.42"]}, "primitive_cell_Å": ["0.0000 3.0398 0.0000", "-1.3888 0.0000 5.6410", "6.1283 -1.5199 0.0022"], "supercell_matrix": [[-2, -2, -1], [-4, 1, 0], [1, -1, -2]], "nearest_image_Å": 12.6}, "run_times": ["r²SCAN relaxation in VASP, with core levels and a triplet's single point (170 atoms): 2,173 s on 16 vCPUs (AMD EPYC).", "r²SCAN relaxation of the perfect cell in VASP, with core levels (170 atoms): 1,010 s on 16 vCPUs (AMD EPYC).", "r²SCAN single point in VASP, and its Bader charges in critic2, 2 runs (170 atoms): 427 to 614 s each on 16 vCPUs (AMD EPYC).", "r²SCAN single points without a core hole and with each, in VASP, from a semilocal warm-up, 3 runs (170 atoms): 1,410 to 2,180 s each on 16 vCPUs (AMD EPYC).", "HSE06 single point without a core hole, in VASP, from a semilocal warm-up, 2 runs (170 atoms): 2,408 to 2,980 s each on 16 vCPUs (AMD EPYC).", "HSE06 single point with a core hole, in VASP, from a semilocal warm-up, 7 runs (170 atoms): 2,048 to 3,000 s each on 16 vCPUs (AMD EPYC, Intel Xeon).", "PBEsol single points without a core hole and with each, in VASP, from a semilocal warm-up, 3 runs (170 atoms): 679 to 979 s each on 16 vCPUs (AMD EPYC).", "PBEsol single point without a core hole, in VASP, from a semilocal warm-up (170 atoms): 371 s on 16 vCPUs (AMD EPYC)."]}